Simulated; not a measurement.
{"formula": "Sr2CaWO6", "space_group": "I4/m", "property": "doping limits", "method": {"name": "r²SCAN supercells of the charged native defects, at one k-point, corrected for their size, and set against HSE06's band edges", "program": "VASP 6.6.1, with our DFT code for the band edges and the permittivity, and pydefect 0.10.1 for the correction", "known_error": "Where two crystals' limits differed by 0.75 eV or more, the one with the lower value had reached the higher measured carrier density in 26 of 26 p-type pairs, mostly against three oxides, and 36 of 47 n-type ones, and in wide gaps the limits can be too hopeful by 0.7 eV or more."}, "notes": ["The limits are from vacancies of Sr, Ca, W and O; the vacancy of a whole WO₆ ion; interstitial Sr, Ca, W and O; the antisites O on Sr, O on Ca, O on W, Sr on O, Ca on O, W on O, W on Sr, W on Ca, Sr on W and Ca on W. Net charges are in brackets, with any spin. With its electrons paired, each is taken at its usual charges, or, if it has none, at growing charges of both signs, up to one that is too great for it, and beyond 4 only as far as its ions' full charges lead. Unpaired electrons are tried where one of those states has a level for them. A listed state needn't be the defect's stable one anywhere in the gap, and at a high charge may include carriers that the host traps beside it. No molecular ion was calculated as an interstitial. The supercell has 60 atoms, and its images lie 10.0 Å apart. There, at one mean-value k-point, away from Γ, VASP relaxed 95 defect structures with PBEsol, and then, with r²SCAN, each defect's best at each charge that it held. A relaxation stops, often at its first step in the second functional, once it is predicted to gain under 4 meV more in the first or 8 meV in the second, and that gain is counted. One that runs out of steps may have up to 50 meV left. The size correction (after Kumagai and Oba) uses a static permittivity of 18 to 32 by axis.", "A limit is the Fermi level at which the first of these native defects costs nothing, and says nothing of whether a dopant dissolves or is shallow.", "The remaining notes are on the crystal's structure and ground state.", "A real form can lie above another if it is made at high pressure or temperature. DFT can also misrank two forms, as r²SCAN puts rutile above anatase, and hcp Co above bcc.", "In a wide-gap oxide of Ti, V, Nb, Ta, Mo or W, the gap in r²SCAN is typically 0 to 15% below the measured edge of absorption, by our tests."], "caution": "Some of these results are doubtful; see the notes after them.", "structure": {"cell": {"a": 5.754, "c": 8.355}, "sites": [["Sr", "4d", 0, 0.5, 0.25], ["Ca", "2a", 0, 0, 0], ["W", "2b", 0, 0, 0.5], ["O", "4e", 0, 0, 0.2694], ["O", "8h", 0.2091, 0.3366, 0]], "relaxed_in": "r²SCAN", "starting_structure": "a calculated one from the Materials Project"}, "values": {"host_band_gap_eV": 4.53, "p_type_limit_above_valence_band_eV": 2.06, "n_type_limit_below_conduction_band_eV": null, "growth_for_these_limits": "the best for each doping"}, "ground_state": {"method": "r²SCAN", "program": "our DFT code", "energy_above_hull_meV_per_atom": 17, "magnetic_order": "none"}, "notes_on_the_results": {"notes": ["The perfect crystal gains by a distortion that a defect or a carrier set off in another calculation, so it is probably unstable at 0 K, and these numbers are for the undistorted form.", "Aligned by the mean electrostatic potential, HSE06's valence-band top lies 0.73 eV below r²SCAN's, and its conduction-band bottom 0.40 eV above r²SCAN's, whose gap is 3.40 eV with the supercell's settings. These values leave out spin–orbit coupling, which narrows the ground state's gap by 0.03 eV. HSE06 can make a gap this wide too narrow, and both limits too hopeful. In our tests the limits were up to 0.7 eV too hopeful in main-group oxides and nitrides, and the gaps fell shortest in salts, while those of titanates and a tantalate were about right. The chemical potentials are bounded by the crystal's competing phases, calculated in our DFT code with r²SCAN at 0 K, and by O₂ at 1000 K and 1 bar, with free energies from CODATA and the NIST-JANAF tables. Any lower form of its own formula is ignored.", "p-type limit: 2.06 eV, counted from the valence-band top into the gap. With the Fermi level there, W on Ca (4+) costs nothing. This is in the growth that favours p-type doping most, with chemical potentials, counted from the elements at 0 K, of −4.85 eV for Sr, −5.34 eV for Ca, −8.77 eV for W and −1.10 eV for O, in equilibrium with O₂ gas at 1000 K and 1 bar, solid Sr₃WO₆ from the Materials Project and solid CaO from the Materials Project.", "In that growth, with the Fermi level at the valence-band top, the formation energies, in the order in which the donors would pin it, are −8.26 eV for W on Ca (4+), −3.05 eV for the O vacancy (2+), −2.61 eV for W on O (8+), 1.27 eV for Ca on O (3+, spin 1/2), 1.72 eV for Sr on O (3+, spin 1/2), 4.77 eV for Ca on O (2+), 11.51 eV for W on O (2+) and 8.80 eV for Ca on O (+, spin 1/2). For the WO₆ vacancy (6+), interstitial Sr (2+), interstitial Ca (2+), interstitial Ca (3+), interstitial Ca (+), interstitial W (6+), O on Sr (2+), O on Sr (4+), O on Sr (+), O on Ca (2+), O on Ca (+), O on W (2+), O on W (4+), Sr on O (2+), Sr on O (4+), Ca on O (4+), a lower form of W on O (2+), W on O (4+), W on O (6+), W on O (3+), W on O (+), W on O (7+), W on Sr (4+) and W on Sr (3+) there is only a rough estimate from PBEsol, by which each would pin the Fermi level later. W on Ca (4+) has 6 O at 1.92 to 1.96 Å, where Ca had 6 O at 2.25 to 2.28 Å.", "n-type limit: not settled, since the whole cell rearranged around the Ca vacancy (2−), O on Ca (4−) and Ca on W (4−), which might pin first. The structures that did settle put it at 0.04 eV or more, counted from the conduction-band bottom into the gap. With the Fermi level at that value, the Sr vacancy (2−) costs nothing. This is with chemical potentials, counted from the elements at 0 K, of −1.93 eV for Sr, −2.41 eV for Ca, 0.00 eV for W and −4.02 eV for O, in equilibrium with elemental W, solid Sr₃WO₆ from the Materials Project and solid CaO from the Materials Project.", "In that growth, with the Fermi level at the conduction-band bottom, the formation energies, in the order in which the acceptors would pin it, are −0.08 eV for the Sr vacancy (2−), 0.98 eV for O on Sr (4−), 0.86 eV for interstitial O (2−), 2.82 eV for O on Sr (3−, spin 1/2), 4.63 eV for O on Sr (2−), 2.64 eV for interstitial O (−, spin 1/2) and 8.80 eV for O on Sr (−, spin 1/2). For the W vacancy (6−), the W vacancy (5−), O on Ca (2−), O on Ca (−), O on W (2−), O on W (4−), O on W (6−), O on W (8−), O on W (−), O on W (3−), Sr on W (4−), Sr on W (3−), Ca on W (3−) and W on O (2−) there is only a rough estimate from PBEsol, by which each would pin the Fermi level later. Around the Sr vacancy (2−), its 8 nearest O (at first 2.59 to 2.88 Å away) move by 0.1 to 0.5 Å outwards.", "O on Ca (4+), O on Ca (3+) and W on Ca (5+) are left out, since each doesn't hold that charge here, and takes electrons from the valence band or from distant atoms. Sr on O (2−), Ca on O (2−), Ca on O (−), W on O (4−) and W on O (3−) are left out, since each doesn't hold that charge here, and gives electrons to the conduction band or to distant atoms. Whether a defect holds a charge was tested only in PBEsol or r²SCAN, so a state that is left out might be held with the Fermi level between r²SCAN's band edge and HSE06's. A hole or an electron in a wide orbital that is made of a band's own states is taken to move with that band's edge from r²SCAN to HSE06. The formation energies above include that change, which is 0.73 eV for O on Sr (−, spin 1/2).", "The remaining notes are on the crystal's structure and ground state.", "The crystal lies 17 meV per atom above another structure of this formula, a measured one (COD 2104688) in space group P2_1/c."]}, "run_times": {"this_property": ["Our DFT code, HSE06 single point with band energies (10 atoms, 4×4×4 k-mesh, bands at 3 k-points): 25 s on 16 vCPUs (AMD EPYC).", "Our DFT code, r²SCAN single point with band energies (10 atoms, 5×5×5 k-mesh, bands at 4 k-points): 8 s on 4 vCPUs (AMD EPYC).", "Our DFT code, r²SCAN DFPT Γ-point phonons, permittivity and Born charges with their ground state (10 atoms, 4×4×4 k-mesh, further k-points of its own for the field's response): 13 s on 16 vCPUs (AMD EPYC).", "pydefect, finite-size charge corrections, 131 runs: 2 to 3 s each on 4 vCPUs, summing to 4.6 min.", "Its runs, timed or not, include those on the perfect crystal, and any on an element, but not those behind its hull of competing phases."]}}